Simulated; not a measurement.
{"formula": "WBr2Cl2", "space_group": "C2/m", "property": "band gap", "method": {"name": "HSE06, without phonons or spin–orbit coupling", "program": "dft", "known_error": "In our one test on a magnet of a 4d or 5d metal HSE06's gap was about 2 eV wider than the measured one, and in 44 magnetic insulators of 3d metals it missed by 0.7 eV on average."}, "notes": ["Whether the gap is direct is judged in the zone of the magnetic cell, which is twice as large as the crystal's primitive cell and folds its bands.", "Spin–orbit coupling, which is left out, may change this gap.", "An atomic sphere holds only a third to three quarters of a 4d or 5d ion's spin.", "The remaining notes are on the crystal's structure and ground state.", "The magnetic orders were compared without spin–orbit coupling, which is strong on W, and can change which is lowest.", "r²SCAN+U+rVV10 can choose the wrong magnetic order, or give one to a crystal that really has none.", "With a U, an order of the d orbitals can distort a crystal far more than it really does."], "caution": "The crystal's structure or ground state is in some doubt; see the notes after the results.", "structure": {"cell": {"a": 8.933, "b": 8.111, "c": 3.71, "beta": 91.45}, "sites": [["W", "2a", 0, 0, 0], ["Br", "4i", 0.2046, 0, 0.5044], ["Cl", "4g", 0, 0.2858, 0]], "relaxed_in": "r²SCAN+U+rVV10 (U = 3 eV on W)", "starting_structure": "a calculated one, made by putting other elements into a structure from the Materials Project or the Crystallography Open Database and relaxing it with the learned potential PET-OMat"}, "values": {"band_gap_eV": 1.11, "gap_type": "indirect", "least_direct_gap_eV": 1.15, "band_gap_with_spin_orbit_eV": null, "sizes_of_the_largest_moments_within_atomic_spheres_μB": {"W": 1.13}}, "ground_state": {"method": "r²SCAN+U+rVV10", "program": "dft", "energy_above_hull_meV_per_atom": 23, "band_gap_eV": 1.12, "band_gap_with_spin_orbit_eV": 1.14, "magnetic_order": "antiferromagnetic"}, "notes_on_the_results": {"notes": ["HSE06 with spin–orbit coupling isn't set up here for magnets. The change that the coupling makes in r²SCAN+U+rVV10 would leave a gap of 1.13 eV, but what it does to this partly filled shell there needn't hold in HSE06.", "The remaining notes are on the crystal's structure and ground state.", "The crystal's relaxation began in space group Immm with 10 atoms in the primitive cell, and didn't keep that symmetry.", "A U works against bonds between atoms of Mo or W, and favours moments in their place. In this crystal, atoms of Mo or W have moments, and their polyhedra share edges or faces. Not all such neighbours really bond. But if these do, their moments, their couplings and the gap may be false, and a form with shorter bonds may be more stable.", "The gap in r²SCAN+U+rVV10 may be too narrow, but a U on Mo or W can also open a gap in a crystal that is really a metal."]}, "run_times": {"this_property": ["HSE06 single point with band energies, 2 runs (10 atoms, 3×3×3 k-mesh, bands at 5 k-points, spin-polarised): 19 to 31 s each on 16 vCPUs.", "PBEsol+U single point, 2 runs (10 atoms, 2×2×2 k-mesh, spin-polarised): 5 s each on 4 vCPUs (Intel Xeon).", "PBEsol+U search for the lowest filling of the orbitals (10 atoms, 2×2×2 k-mesh, spin-polarised, light settings): 31 s on 4 vCPUs (Intel Xeon).", "Together these used 16 vCPU-minutes."]}}